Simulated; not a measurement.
{"formula": "Bi3AsS6", "space_group": "P2_1/m", "property": "orbital make-up of the electronic states", "method": {"name": "r²SCAN+rVV10, with Löwdin's projections of the states", "program": "our DFT code", "known_error": "In our tests on 61 crystals, our DFT code and VASP agreed within 0.05 eV on a centre and 1 point on a share nine times in ten, but another choice of orbitals often changes a share by 10 to 60% of itself, and typically moves a centre by 0.1 eV, or by 0.3 for an early metal's d and 0.7 for a metal's p."}, "notes": ["Our DFT code projects the states on free atoms' orbitals, made orthogonal by Löwdin's method, and our own script averages over energy, so counts and shares are approximate.", "A shell's centre is the mean energy of the middle 80% of its filled states, over all its element's atoms, and its marks are the means around their 10% and 90% points. Its count includes its share of the bonds, so a formally empty shell has one too.", "Energies are from the valence-band top, and states are counted down to −17 eV. A shell may have gaps between its marks, so its centre is a mean and needn't be a level. Weight in a distant band can pull a mark far out, and the centre too.", "The shares of the highest filled and the lowest empty state are means over any states that are degenerate with them. Those within 0.3 eV can differ, since a flatter band nearby can outweigh that state.", "The rest of the states lies in shells that aren't named, such as most elements' outer s, or in no orbital, as between the atoms.", "These states are calculated without spin–orbit coupling, which would split Bi 6p, and could mix or swap the make-up of the band edges.", "The remaining notes are on the crystal's structure and ground state.", "The ground state's two gaps alone don't show whether spin–orbit coupling has inverted the bands.", "Without spin–orbit coupling, the gap in r²SCAN+rVV10 of a compound of Pb, Bi or Po can be far wider than the real one, as it is in PbTe and Bi₂Te₃."], "structure": {"cell": {"a": 11.838, "b": 3.875, "c": 11.789, "beta": 108.04}, "sites": [["Bi", "2e", 0.0411, 0.25, 0.3344], ["Bi", "2e", 0.4315, 0.25, 0.8499], ["Bi", "2e", 0.6553, 0.25, 0.5718], ["As", "2e", 0.8092, 0.25, 0.0406], ["S", "2e", 0.0577, 0.25, 0.8986], ["S", "2e", 0.2282, 0.25, 0.2622], ["S", "2e", 0.3945, 0.25, 0.0667], ["S", "2e", 0.4352, 0.25, 0.6079], ["S", "2e", 0.7528, 0.25, 0.2061], ["S", "2e", 0.8723, 0.25, 0.5096]], "relaxed_in": "r²SCAN+rVV10", "starting_structure": "a calculated one from the Alexandria database"}, "values": {"filled_shells": {"Bi 6s": {"electrons_per_atom": 2.0, "centre_eV": -10.04, "lower_mark_eV": -13.8, "upper_mark_eV": -2.9}, "Bi 6p": {"electrons_per_atom": 2.2, "centre_eV": null, "lower_mark_eV": null, "upper_mark_eV": -1.9}, "As 4s": {"electrons_per_atom": 1.9, "centre_eV": -10.36, "lower_mark_eV": -14.7, "upper_mark_eV": -2.7}, "As 4p": {"electrons_per_atom": 2.6, "centre_eV": null, "lower_mark_eV": null, "upper_mark_eV": -1.7}, "S 3p": {"electrons_per_atom": 4.6, "centre_eV": -2.43, "lower_mark_eV": -5.5, "upper_mark_eV": -0.6}}, "shares_within_0.3_eV_of_the_valence_band_top_percent": {"S 3p": 82, "Bi 6s": 13, "Bi 6p": 2, "As 4p": 1, "As 4s": 1, "the rest": 2}, "shares_within_0.3_eV_of_the_conduction_band_bottom_percent": {"As 4p": 47, "S 3p": 20, "Bi 6p": 14, "Bi 6s": 1, "the rest": 17}, "shares_of_the_highest_filled_state_percent": {"S 3p": 82, "Bi 6s": 15, "Bi 6p": 1, "the rest": 2}, "shares_of_the_lowest_empty_state_percent": {"As 4p": 50, "Bi 6p": 17, "S 3p": 12, "Bi 6s": 1, "As 4s": 1, "the rest": 20}}, "ground_state": {"method": "r²SCAN+rVV10", "program": "our DFT code", "energy_above_hull_meV_per_atom": 71, "magnetic_order": "none"}, "notes_on_the_results": {"notes": ["Part of Bi 6p lies far down, among the s bands, which pull its lower mark down to −12.4 eV, and can pull its centre too, which comes out at −4.41 eV, so neither is given as a value.", "Part of As 4p lies far down, among the s bands, which pull its lower mark down to −11.9 eV, and can pull its centre too, which comes out at −4.53 eV, so neither is given as a value."]}, "run_times": {"this_property": ["Our DFT code, r²SCAN+rVV10 single point with density of states (20 atoms, 72 k-points, 350-point k-mesh for the density of states): 59 s on 16 vCPUs (AMD EPYC)."]}}